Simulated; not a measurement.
{"formula": "In2CrF6", "space_group": "P-1", "property": "Bader charges", "method": {"name": "r²SCAN+U (U = 1 eV on Cr), with Bader's analysis of the density", "program": "our DFT code", "known_error": "In our tests on over 100 crystals, our DFT code's and VASP's mean charges of an element differed by 0.01 e in the median, and by about 0.3 e at most, in perchlorates, where our DFT code's match a calculation with all the electrons."}, "notes": ["A Bader charge is not an oxidation state: in a salt it's usually smaller, and in an alloy it also counts how the atoms share the space.", "Our own script averages the atoms' charges, and gives any maximum of the density on a bond between two like atoms of a non-metal or metalloid to those atoms.", "The remaining notes are on the crystal's structure and ground state.", "In our tests on five chlorides and bromides, the gap in r²SCAN with a U was up to 1.5 eV too narrow. We have tested no fluoride, whose gap may be several eV too narrow.", "r²SCAN+U can choose the wrong magnetic order, or give one to a crystal that really has none."], "structure": {"cell": {"a": 5.016, "b": 5.027, "c": 5.645, "alpha": 74.39, "beta": 66.84, "gamma": 85.98}, "sites": [["In", "2i", 0.3915, 0.4189, 0.3446], ["Cr", "1a", 0, 0, 0], ["F", "2i", 0.042, 0.7626, 0.338], ["F", "2i", 0.2482, 0.3769, 0.0551], ["F", "2i", 0.3924, 0.9431, 0.7628]], "relaxed_in": "r²SCAN+U (U = 1 eV on Cr)", "starting_structure": "a calculated one from the Alexandria database"}, "values": {"mean_charges_e": {"In": 1.55, "Cr": 1.61, "F": -0.79}, "mean_basin_volumes_Å3": {"In": 16.1, "Cr": 10.9, "F": 13.8}}, "ground_state": {"method": "r²SCAN+U", "program": "our DFT code", "energy_above_hull_meV_per_atom": 32, "magnetic_order": "antiferromagnetic"}, "run_times": {"this_property": ["Our DFT code, r²SCAN+U single point with Bader charges (18 atoms, 168 k-points, spin-polarised): 45 s on 16 vCPUs (AMD EPYC)."]}}